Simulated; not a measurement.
{"material": "amorphous SiO₂/largely crystalline HfO₂ with an oxide layer of 75% Sr and 25% Ga", "family": "dipole layers between amorphous silica and largely crystalline hafnia", "design": {"dopant": "Sr", "codopant": "Ga", "share": 25}, "added_cations_1e14_per_cm2": {"Ga": 1.81, "Sr": 5.44}, "method": "Learned potentials made this structure. NEP89 quenched the two films, and PET-MAD relaxed them, and then, with every mass set to 25 u, melted the middle of the stack at 5000 K, held it at 3200 K for 4.5 ps, cooled it to 1400 K in 9 ps and then to 100 K, and relaxed it. r²SCAN at 500 eV (PAW, Γ point, dipole correction) then relaxed it for up to 12 steps, towards 0.12 eV/Å. Atoms tagged 0 stayed where the potentials put them, and those tagged 2 moved as one body. The undoped stacks' and crystalline oxides' values were calculated beforehand in the DFT code, with the same PAW files. A threshold shift is the vacuum step of a blank, which is the same stack with a layer of HfO₂, less this stack's.", "check_against_measurements": "This method missed its check: for six elements, differences between mean shifts were 0.32 V off, where 0.25 was allowed and predicting no change gives 0.44. That supports a large change's direction, and not its size. The other quantities are unchecked. No measured shift was compared for Ga. Measured with Sr alone, in other stacks: the most negative of five caps of unknown dose (Kirsch et al., Applied Physics Letters, 2008), whose shifts were 0.25 to 0.6 V in size (Sivasubramani et al., VLSI Symposium 2007).", "limits": "There is no silicon channel, gate metal or fixed charge, and the layer was put at the interface by hand. The potentials have no explicit long-range electrostatics. PET-MAD's energies favour large dipoles more than r²SCAN's do, so it probably exaggerates differences between layers. The slab's free faces can set its gap. The melt's height is fixed by an assumed volume for each oxide, which the added thickness mostly repeats.", "note": "This is one small glass. Its step scatters from glass to glass by 0.6 to 1.2 V, depending on the layer, so only the mean of many is a prediction. A state's shares are as the DFT code divides it among the atoms, and another division would give other shares.", "zero_of_the_shifts": "The blank only adds HfO₂ to HfO₂, which should shift nothing, yet its vacuum step lies 0.26 ± 0.05 V from that of the stack with no layer, for an unknown cause. So the zero of these shifts is unsure by about that much, and those from the blank were mostly more negative than the measured ones.", "threshold_shift_of_all_cells_V": {"mean": -0.777, "standard_error": 0.074, "cells": 128, "mean_from_the_stack_with_no_layer": -0.512}, "r2SCAN": {"vacuum_step_hafnia_less_silica_eV": -1.228, "slab_gap_eV": 4.025, "highest_filled_state_shares": {"O": 0.95, "Si": 0.0, "Hf": 0.04, "Sr": 0.0, "Ga": 0.0}, "lowest_empty_state_shares": {"O": 0.52, "Si": 0.02, "Hf": 0.39, "Sr": 0.04, "Ga": 0.04}, "threshold_shift_V": -0.629, "largest_force_left_eV_per_angstrom": 0.253, "dopants": {"Ga": {"effective_coordination_number": 3.78, "oxygen_bond_angstrom": 1.868, "share_of_its_oxygens_on_Si": 0.75, "share_of_its_oxygens_on_Hf": 0.25}, "Sr": {"effective_coordination_number": 5.61, "oxygen_bond_angstrom": 2.613, "share_of_its_oxygens_on_Si": 0.44, "share_of_its_oxygens_on_Hf": 0.64}}, "Si_O_Si_bridges": 41, "oxygens_on_one_Si": 14, "O_O_bonds": 0}, "structure_from_the_learned_potentials": {"cell_angstrom": [10.5, 10.5, 29.0], "elements": "O O Si O Si O O O O O Si Si O O O O O O O Si O O Si O O O O O Si O O O O Si O Si O Si O O Si O O O Si O O O Si O Si Si Si Si Si O O O O O O O O O Si Si Si Si O Si O Si Hf O O O Hf Hf O O O O O O Hf Hf O O O O O O O O O O O O O O O Hf Hf O O Hf Hf O O Hf Hf O O O Hf O O Hf Hf Hf O Hf O O O O O Hf O O Hf Hf O Hf O O O O Hf Hf O O Hf Hf O O Sr Ga O O O Ga Sr Sr Sr O Sr O Sr O O", "tags": "00010011011110000011101100110101000001010110010010111111110011111000000011221221212122212111122122222211211112222122112211212112221121111212111211111111111111111", "positions_angstrom": [[3.497, 2.172, 6.307], [4.709, 10.22, 8.634], [0.591, 2.062, 8.669], [7.39, 2.552, 9.508], [2.102, 1.363, 6.317], [1.678, 7.81, 5.21], [1.0, 2.02, 10.219], [1.882, 6.188, 15.181], [9.574, 1.588, 8.326], [8.55, 0.237, 10.485], [5.975, 3.398, 9.273], [0.353, 5.16, 11.584], [4.244, 6.13, 10.683], [1.025, 2.388, 5.652], [9.637, 4.157, 6.4], [4.038, 8.484, 5.862], [7.383, 0.137, 8.276], [5.687, 0.768, 6.467], [2.864, 0.205, 10.584], [6.894, 8.233, 13.51], [10.09, 6.008, 10.385], [10.448, 8.305, 8.942], [4.397, 10.255, 10.216], [9.717, 4.296, 12.365], [1.365, 6.654, 7.59], [8.922, 6.267, 8.021], [8.354, 7.975, 10.204], [2.294, 7.752, 9.863], [2.509, 8.99, 5.968], [10.485, 8.22, 14.907], [2.26, 10.498, 5.442], [3.439, 5.267, 13.238], [4.19, 7.248, 8.238], [8.236, 1.189, 9.144], [9.948, 6.637, 5.675], [6.011, 10.142, 7.609], [7.526, 5.428, 5.98], [3.89, 7.415, 9.856], [5.747, 3.474, 6.382], [2.298, 0.343, 14.78], [4.978, 2.168, 6.922], [9.633, 9.162, 12.354], [0.871, 6.149, 12.814], [4.911, 2.234, 8.565], [9.001, 5.64, 6.529], [1.098, 2.482, 14.904], [5.216, 6.1, 6.342], [1.629, 1.094, 7.866], [2.283, 6.385, 13.596], [0.963, 3.523, 8.029], [8.41, 9.269, 11.217], [9.441, 7.083, 9.354], [1.021, 1.071, 14.09], [4.87, 1.684, 12.356], [9.649, 9.228, 13.984], [4.588, 8.695, 10.615], [5.522, 8.567, 14.307], [3.376, 2.424, 11.837], [6.573, 4.87, 8.435], [2.074, 9.091, 7.52], [1.186, 1.07, 12.508], [5.335, 0.807, 11.035], [1.72, 4.482, 11.036], [5.873, 2.7, 13.065], [2.114, 1.48, 11.246], [6.244, 4.941, 6.828], [4.938, 7.596, 6.87], [1.471, 7.997, 8.515], [6.199, 8.6, 7.142], [1.042, 6.544, 5.991], [1.518, 5.007, 5.707], [0.704, 3.779, 6.427], [9.832, 6.196, 19.277], [0.181, 9.276, 17.559], [6.303, 6.483, 21.975], [9.803, 3.96, 21.785], [7.767, 3.573, 17.574], [8.052, 5.368, 22.267], [8.048, 9.247, 23.721], [0.642, 7.753, 19.825], [6.303, 3.958, 21.784], [6.393, 4.829, 18.442], [2.802, 6.482, 21.977], [10.138, 0.262, 14.499], [4.552, 5.368, 22.267], [1.051, 0.12, 22.253], [8.056, 6.808, 23.787], [9.54, 4.181, 18.614], [9.802, 1.239, 21.967], [2.771, 7.908, 13.266], [8.048, 5.709, 20.209], [5.426, 10.227, 17.032], [4.478, 6.121, 20.082], [4.55, 9.248, 23.725], [4.552, 6.807, 23.79], [9.102, 2.444, 16.366], [6.299, 9.211, 21.772], [4.55, 3.994, 23.736], [9.802, 6.485, 21.965], [4.55, 1.552, 23.782], [9.802, 9.214, 21.77], [6.303, 7.957, 23.358], [2.613, 7.387, 19.841], [6.628, 2.088, 18.186], [2.802, 9.208, 21.771], [6.358, 6.609, 19.397], [0.202, 3.155, 19.888], [8.062, 10.463, 20.156], [8.294, 10.325, 17.586], [1.051, 5.368, 22.266], [9.802, 7.956, 23.352], [1.053, 3.994, 23.738], [1.052, 1.551, 23.784], [1.026, 10.454, 20.184], [2.802, 7.957, 23.358], [2.801, 1.235, 21.966], [3.203, 9.115, 19.014], [6.481, 0.144, 18.859], [9.802, 2.701, 23.365], [6.302, 2.701, 23.364], [9.956, 1.546, 18.901], [3.689, 9.329, 14.21], [8.051, 3.994, 23.74], [8.07, 9.058, 14.441], [2.8, 3.958, 21.782], [0.949, 5.172, 20.141], [2.062, 2.594, 19.499], [4.55, 0.119, 22.252], [1.047, 6.807, 23.788], [6.302, 1.235, 21.969], [9.746, 9.443, 19.507], [9.97, 0.847, 17.091], [8.052, 1.552, 23.786], [1.202, 7.642, 16.572], [10.196, 6.455, 17.244], [7.067, 4.061, 15.818], [2.612, 6.894, 17.937], [1.05, 9.247, 23.724], [2.582, 0.651, 19.207], [8.052, 0.122, 22.252], [4.064, 2.863, 16.208], [4.584, 0.822, 19.772], [4.522, 8.541, 17.508], [2.802, 2.701, 23.362], [8.578, 7.838, 19.059], [7.165, 6.663, 13.507], [4.702, 3.37, 19.44], [3.527, 4.618, 11.42], [1.768, 0.999, 17.355], [5.898, 8.658, 19.124], [5.782, 7.024, 17.225], [2.603, 1.906, 16.004], [6.1, 1.66, 15.403], [4.968, 5.203, 15.588], [10.229, 4.544, 14.826], [3.115, 8.636, 16.001], [8.156, 8.024, 16.673], [5.309, 3.843, 10.659], [7.246, 4.609, 12.182], [4.508, 0.562, 13.482], [7.055, 9.074, 12.11]]}, "structure_after_r2SCAN": {"cell_angstrom": [10.5, 10.5, 29.0], "elements": "O O Si O Si O O O O O Si Si O O O O O O O Si O O Si O O O O O Si O O O O Si O Si O Si O O Si O O O Si O O O Si O Si Si Si Si Si O O O O O O O O O Si Si Si Si O Si O Si Hf O O O Hf Hf O O O O O O Hf Hf O O O O O O O O O O O O O O O Hf Hf O O Hf Hf O O Hf Hf O O O Hf O O Hf Hf Hf O Hf O O O O O Hf O O Hf Hf O Hf O O O O Hf Hf O O Hf Hf O O Sr Ga O O O Ga Sr Sr Sr O Sr O Sr O O", "tags": "00010011011110000011101100110101000001010110010010111111110011111000000011221221212122212111122122222211211112222122112211212112221121111212111211111111111111111", "positions_angstrom": [[3.497, 2.172, 6.307], [4.709, 10.22, 8.634], [0.591, 2.062, 8.669], [7.394, 2.553, 9.512], [2.102, 1.363, 6.317], [1.678, 7.81, 5.21], [1.026, 2.026, 10.198], [1.916, 5.989, 14.983], [9.574, 1.588, 8.326], [8.567, 0.242, 10.467], [5.98, 3.391, 9.257], [0.414, 5.05, 11.42], [4.299, 6.145, 10.647], [1.025, 2.388, 5.652], [9.637, 4.157, 6.4], [4.038, 8.484, 5.862], [7.383, 0.137, 8.276], [5.687, 0.768, 6.467], [2.856, 0.157, 10.563], [6.912, 8.172, 13.336], [10.11, 5.986, 10.323], [10.448, 8.305, 8.942], [4.404, 10.257, 10.21], [9.801, 4.127, 12.159], [1.365, 6.654, 7.59], [8.922, 6.267, 8.021], [8.312, 7.959, 10.105], [2.303, 7.755, 9.857], [2.509, 8.99, 5.968], [10.4, 7.892, 14.655], [2.26, 10.498, 5.442], [3.509, 5.118, 13.107], [4.19, 7.248, 8.238], [8.236, 1.189, 9.144], [9.948, 6.637, 5.675], [6.011, 10.142, 7.609], [7.526, 5.428, 5.98], [3.901, 7.431, 9.851], [5.747, 3.474, 6.382], [2.408, 0.255, 14.488], [4.978, 2.168, 6.922], [9.639, 9.044, 12.2], [0.913, 5.985, 12.679], [4.911, 2.234, 8.565], [9.001, 5.64, 6.529], [1.021, 2.273, 14.886], [5.216, 6.1, 6.342], [1.629, 1.094, 7.866], [2.335, 6.22, 13.429], [0.963, 3.523, 8.029], [8.402, 9.243, 11.111], [9.449, 7.074, 9.33], [1.03, 0.923, 13.98], [4.863, 1.625, 12.353], [9.651, 9.016, 13.822], [4.599, 8.704, 10.623], [5.536, 8.396, 14.154], [3.348, 2.312, 11.896], [6.573, 4.87, 8.435], [2.074, 9.091, 7.52], [1.066, 1.011, 12.398], [5.341, 0.846, 10.973], [1.811, 4.462, 10.831], [5.829, 2.656, 13.112], [2.102, 1.426, 11.224], [6.244, 4.941, 6.828], [4.938, 7.596, 6.87], [1.471, 7.997, 8.515], [6.199, 8.6, 7.142], [1.042, 6.544, 5.991], [1.518, 5.007, 5.707], [0.704, 3.779, 6.427], [9.782, 5.802, 18.881], [0.148, 8.969, 17.226], [6.217, 6.089, 21.556], [9.717, 3.566, 21.366], [7.835, 3.229, 17.214], [7.966, 4.974, 21.848], [7.962, 8.853, 23.302], [0.596, 7.359, 19.396], [6.216, 3.564, 21.365], [6.308, 4.406, 17.952], [2.716, 6.088, 21.558], [10.242, -0.021, 14.404], [4.466, 4.974, 21.848], [0.965, -0.274, 21.834], [7.969, 6.414, 23.368], [9.567, 3.822, 18.14], [9.715, 0.845, 21.548], [2.803, 7.734, 13.042], [7.977, 5.242, 19.77], [5.35, 9.859, 16.732], [4.414, 5.711, 19.671], [4.464, 8.854, 23.306], [4.466, 6.413, 23.372], [8.629, 1.788, 15.922], [6.213, 8.817, 21.353], [4.464, 3.6, 23.318], [9.716, 6.091, 21.546], [4.464, 1.158, 23.363], [9.716, 8.82, 21.351], [6.217, 7.563, 22.939], [2.57, 7.017, 19.499], [6.592, 1.693, 17.803], [2.716, 8.814, 21.352], [6.293, 6.181, 18.973], [0.181, 2.767, 19.485], [8.001, 10.097, 19.769], [8.254, 9.823, 17.286], [0.965, 4.974, 21.847], [9.716, 7.562, 22.934], [0.967, 3.6, 23.319], [0.965, 1.157, 23.365], [0.884, 10.108, 19.774], [2.716, 7.563, 22.939], [2.715, 0.841, 21.547], [3.138, 8.747, 18.677], [6.386, -0.22, 18.534], [9.716, 2.307, 22.946], [6.215, 2.307, 22.945], [9.85, 1.275, 18.429], [3.699, 9.151, 13.996], [7.964, 3.6, 23.321], [8.063, 9.017, 14.291], [2.714, 3.564, 21.363], [0.884, 4.776, 19.737], [2.01, 2.223, 19.092], [4.464, -0.275, 21.833], [0.961, 6.413, 23.369], [6.215, 0.841, 21.55], [9.62, 9.027, 19.093], [9.819, 0.421, 16.691], [7.965, 1.158, 23.367], [1.206, 7.386, 16.342], [10.217, 6.11, 16.882], [7.66, 4.276, 15.535], [2.664, 6.559, 17.586], [0.964, 8.853, 23.305], [2.509, 0.241, 18.881], [7.965, -0.272, 21.833], [4.116, 2.597, 16.167], [4.526, 0.419, 19.445], [4.476, 8.139, 17.182], [2.716, 2.307, 22.943], [8.489, 7.398, 18.642], [7.322, 6.635, 13.327], [4.598, 2.967, 18.87], [3.602, 4.592, 11.287], [1.787, 0.579, 17.041], [5.817, 8.238, 18.769], [5.735, 6.631, 16.851], [2.64, 1.688, 15.871], [6.326, 1.003, 15.198], [5.157, 4.732, 15.327], [10.215, 4.504, 14.674], [3.029, 8.452, 15.725], [8.09, 7.414, 16.201], [5.306, 3.812, 10.647], [7.365, 4.462, 12.166], [4.65, 0.377, 13.371], [7.034, 9.086, 11.986]]}, "run_times": ["melt and quench of 2 cells with the learned potential PET-MAD, 64 runs (161 atoms): 2,079 to 7,228 s each on 4 vCPUs (AMD EPYC, Intel Xeon).", "r²SCAN relaxation, 128 runs (161 atoms): 100 to 903 s each on 16 vCPUs (AMD EPYC, Intel Xeon).", "HSE06 single point, 4 runs (161 atoms): 386 to 603 s each on 16 vCPUs (AMD EPYC)."]}